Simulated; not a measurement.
{"formula": "La14ScAl", "space_group": "P4/mmm", "property": "Bader charges", "method": {"name": "r²SCAN, with Bader's analysis of the density", "program": "our DFT code", "known_error": "In our tests on over 100 crystals, our DFT code's and VASP's mean charges of an element differed by 0.01 e in the median, and by about 0.3 e at most, in perchlorates, where our DFT code's match a calculation with all the electrons."}, "notes": ["Sites are numbered by element in the order of the structure's list, and are given only where an element's atoms differ by 0.05 e or more.", "A Bader charge is not an oxidation state: in a salt it's usually smaller, and in an alloy it also counts how the atoms share the space.", "Our own script averages the atoms' charges, and gives any maximum of the density on a bond between two like atoms of a non-metal or metalloid to those atoms.", "Electrons between the atoms, as in an electride, count as an atom's unless the density has a maximum there."], "values": {"mean_charges_e": {"La": 0.1, "Sc": 0.16, "Al": -1.53}, "charges_of_unlike_sites_e": {"La1": -0.12, "La2": -0.01, "La3": 0.06, "La4": 0.01, "La5": 0.17}, "mean_basin_volumes_Å3": {"La": 34.8, "Sc": 27.2, "Al": 37.2}}, "structure": {"cell": {"a": 7.258, "c": 10.474}, "sites": [["La", "1a", 0, 0, 0], ["La", "1c", 0.5, 0.5, 0], ["La", "2e", 0, 0.5, 0.5], ["La", "2f", 0, 0.5, 0], ["La", "8r", 0.2558, 0.2558, 0.2615], ["Sc", "1b", 0, 0, 0.5], ["Al", "1d", 0.5, 0.5, 0.5]], "relaxed_in": "r²SCAN", "starting_structure": "a calculated one from the Alexandria database"}, "ground_state": {"method": "r²SCAN", "program": "our DFT code", "energy_above_hull_meV_per_atom": 45, "magnetic_order": "none"}, "run_times": {"this_property": ["Our DFT code, r²SCAN single point with Bader charges (16 atoms, 392 k-points): 26 s on 16 vCPUs (AMD EPYC)."]}}